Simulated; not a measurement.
{"formula": "CaCO3", "space_group": "C2/c", "property": "infrared spectrum", "method": {"name": "r²SCAN, from the harmonic vibrations at Γ and the Born charges", "program": "dft", "known_error": "In our tests of r²SCAN on 200 measured infrared and Raman lines of 41 crystals, half of the frequencies were within 1.6% and nine in ten within 7%, soft ones worst, but no intensity was compared with a measurement."}, "notes": ["By symmetry, the optical modes are 20Ag + 22Bg, seen in Raman spectra alone; and 22Au + 23Bu, seen in infrared spectra alone.", "Only a few kinds of bond are examined in naming a mode's motion, so it may also stretch others.", "The lines are at their harmonic, transverse frequencies, and a negative one is imaginary. Stability away from Γ wasn't calculated. Intensities are areas, averaged over directions and for a mole of the formula as it's written. A relative one has the largest as 100, and is null where symmetry forbids the line. Brackets give the direction of the field that is absorbed. Only the main shares of the kinetic energy are given.", "The remaining notes are on the crystal's structure and ground state.", "The gap in r²SCAN is typically 20 to 30% too narrow, by our tests."], "caution": "Some of these results are doubtful; see the notes after them.", "values": {"infrared_active_lines": 45, "strongest_line_cm-1": null, "as_calculated_for_the_unstable_structure": {"strongest_line_cm-1": 1413, "its_intensity_km_per_mol": 1237, "total_intensity_km_per_mol": 3730, "highest_polar_longitudinal_frequency_cm-1": 1572, "lines": [{"frequency_cm-1": -62, "symmetry": "Au (∥ b)", "relative_intensity": 0, "raman_active": false, "kinetic_energy": "O 58%, Ca 42%", "motion": "turns CO₃ groups"}, {"frequency_cm-1": -25, "symmetry": "Bu (⊥ b)", "relative_intensity": 0, "raman_active": false, "kinetic_energy": "O 52%, Ca 48%"}, {"frequency_cm-1": 70, "symmetry": "Bg", "relative_intensity": null, "raman_active": true, "kinetic_energy": "O 76%, Ca 24%", "motion": "turns CO₃ groups"}, {"frequency_cm-1": 85, "symmetry": "Bu (⊥ b)", "relative_intensity": 2, "raman_active": false, "kinetic_energy": "O 70%, Ca 27%", "motion": "turns CO₃ groups"}, {"frequency_cm-1": 92, "symmetry": "Ag", "relative_intensity": null, "raman_active": true, "kinetic_energy": "O 85%"}, {"frequency_cm-1": 95, "symmetry": "Bu (⊥ b)", "relative_intensity": 0, "raman_active": false, "kinetic_energy": "O 87%", "motion": "turns CO₃ groups"}, {"frequency_cm-1": 98, "symmetry": "Bg", "relative_intensity": null, "raman_active": true, "kinetic_energy": "O 89%", "motion": "turns CO₃ groups"}, {"frequency_cm-1": 105, "symmetry": "Au (∥ b)", "relative_intensity": 0, "raman_active": false, "kinetic_energy": "O 71%, Ca 22%"}, {"frequency_cm-1": 109, "symmetry": "Bu (⊥ b)", "relative_intensity": 0, "raman_active": false, "kinetic_energy": "O 81%"}, {"frequency_cm-1": 111, "symmetry": "Ag", "relative_intensity": null, "raman_active": true, "kinetic_energy": "O 88%"}, {"frequency_cm-1": 117, "symmetry": "Bg", "relative_intensity": null, "raman_active": true, "kinetic_energy": "O 90%"}, {"frequency_cm-1": 121, "symmetry": "Au (∥ b)", "relative_intensity": 0, "raman_active": false, "kinetic_energy": "O 54%, Ca 44%"}, {"frequency_cm-1": 126, "symmetry": "Bg", "relative_intensity": null, "raman_active": true, "kinetic_energy": "O 70%, Ca 26%"}, {"frequency_cm-1": 131, "symmetry": "Ag", "relative_intensity": null, "raman_active": true, "kinetic_energy": "O 71%", "motion": "shifts CO₃ groups"}, {"frequency_cm-1": 138, "symmetry": "Bu (⊥ b)", "relative_intensity": 1, "raman_active": false, "kinetic_energy": "O 61%, Ca 37%"}, {"frequency_cm-1": 153, "symmetry": "Bg", "relative_intensity": null, "raman_active": true, "kinetic_energy": "O 72%", "motion": "shifts CO₃ groups"}, {"frequency_cm-1": 157, "symmetry": "Bu (⊥ b)", "relative_intensity": 3, "raman_active": false, "kinetic_energy": "O 57%, Ca 36%"}, {"frequency_cm-1": 158, "symmetry": "Au (∥ b)", "relative_intensity": 0, "raman_active": false, "kinetic_energy": "O 68%, Ca 18%", "motion": "shifts CO₃ groups"}, {"frequency_cm-1": 170, "symmetry": "Au (∥ b)", "relative_intensity": 0, "raman_active": false, "kinetic_energy": "O 60%, Ca 25%", "motion": "shifts CO₃ groups"}, {"frequency_cm-1": 175, "symmetry": "Bg", "relative_intensity": null, "raman_active": true, "kinetic_energy": "O 55%, Ca 33%"}, {"frequency_cm-1": 176, "symmetry": "Bu (⊥ b)", "relative_intensity": 2, "raman_active": false, "kinetic_energy": "Ca 60%, O 33%"}, {"frequency_cm-1": 177, "symmetry": "Ag", "relative_intensity": null, "raman_active": true, "kinetic_energy": "Ca 69%, O 25%"}, {"frequency_cm-1": 182, "symmetry": "Ag", "relative_intensity": null, "raman_active": true, "kinetic_energy": "O 83%", "motion": "shifts CO₃ groups"}, {"frequency_cm-1": 185, "symmetry": "Au (∥ b)", "relative_intensity": 6, "raman_active": false, "kinetic_energy": "Ca 61%, O 33%"}, {"frequency_cm-1": 195, "symmetry": "Bg", "relative_intensity": null, "raman_active": true, "kinetic_energy": "O 49%, Ca 42%"}, {"frequency_cm-1": 214, "symmetry": "Au (∥ b)", "relative_intensity": 2, "raman_active": false, "kinetic_energy": "Ca 79%, O 19%"}, {"frequency_cm-1": 219, "symmetry": "Ag", "relative_intensity": null, "raman_active": true, "kinetic_energy": "Ca 60%, O 35%"}, {"frequency_cm-1": 223, "symmetry": "Au (∥ b)", "relative_intensity": 2, "raman_active": false, "kinetic_energy": "Ca 82%, O 17%"}, {"frequency_cm-1": 227, "symmetry": "Bu (⊥ b)", "relative_intensity": 1, "raman_active": false, "kinetic_energy": "Ca 57%, O 36%"}, {"frequency_cm-1": 242, "symmetry": "Bg", "relative_intensity": null, "raman_active": true, "kinetic_energy": "Ca 55%, O 37%"}, {"frequency_cm-1": 243, "symmetry": "Bu (⊥ b)", "relative_intensity": 10, "raman_active": false, "kinetic_energy": "Ca 64%, O 31%"}, {"frequency_cm-1": 243, "symmetry": "Ag", "relative_intensity": null, "raman_active": true, "kinetic_energy": "Ca 83%, O 16%"}, {"frequency_cm-1": 255, "symmetry": "Bu (⊥ b)", "relative_intensity": 3, "raman_active": false, "kinetic_energy": "O 65%, Ca 25%"}, {"frequency_cm-1": 266, "symmetry": "Bg", "relative_intensity": null, "raman_active": true, "kinetic_energy": "O 59%, Ca 32%"}, {"frequency_cm-1": 269, "symmetry": "Ag", "relative_intensity": null, "raman_active": true, "kinetic_energy": "O 71%, Ca 19%"}, {"frequency_cm-1": 274, "symmetry": "Bu (⊥ b)", "relative_intensity": 2, "raman_active": false, "kinetic_energy": "O 52%, Ca 40%"}, {"frequency_cm-1": 276, "symmetry": "Au (∥ b)", "relative_intensity": 6, "raman_active": false, "kinetic_energy": "O 70%, Ca 25%"}, {"frequency_cm-1": 279, "symmetry": "Bg", "relative_intensity": null, "raman_active": true, "kinetic_energy": "O 77%"}, {"frequency_cm-1": 296, "symmetry": "Au (∥ b)", "relative_intensity": 0, "raman_active": false, "kinetic_energy": "O 92%", "motion": "turns CO₃ groups"}, {"frequency_cm-1": 301, "symmetry": "Ag", "relative_intensity": null, "raman_active": true, "kinetic_energy": "O 96%", "motion": "turns CO₃ groups"}, {"frequency_cm-1": 305, "symmetry": "Bu (⊥ b)", "relative_intensity": 1, "raman_active": false, "kinetic_energy": "O 49%, Ca 44%"}, {"frequency_cm-1": 306, "symmetry": "Bg", "relative_intensity": null, "raman_active": true, "kinetic_energy": "O 69%, Ca 24%"}, {"frequency_cm-1": 310, "symmetry": "Bg", "relative_intensity": null, "raman_active": true, "kinetic_energy": "O 84%"}, {"frequency_cm-1": 314, "symmetry": "Ag", "relative_intensity": null, "raman_active": true, "kinetic_energy": "O 84%", "motion": "turns CO₃ groups"}, {"frequency_cm-1": 331, "symmetry": "Au (∥ b)", "relative_intensity": 0, "raman_active": false, "kinetic_energy": "O 52%, Ca 41%"}, {"frequency_cm-1": 333, "symmetry": "Au (∥ b)", "relative_intensity": 2, "raman_active": false, "kinetic_energy": "O 65%, Ca 29%"}, {"frequency_cm-1": 341, "symmetry": "Bu (⊥ b)", "relative_intensity": 0, "raman_active": false, "kinetic_energy": "O 84%", "motion": "turns CO₃ groups"}, {"frequency_cm-1": 341, "symmetry": "Bg", "relative_intensity": null, "raman_active": true, "kinetic_energy": "O 66%, Ca 28%"}, {"frequency_cm-1": 342, "symmetry": "Au (∥ b)", "relative_intensity": 0, "raman_active": false, "kinetic_energy": "Ca 84%, O 15%"}, {"frequency_cm-1": 345, "symmetry": "Ag", "relative_intensity": null, "raman_active": true, "kinetic_energy": "O 70%, Ca 25%"}, {"frequency_cm-1": 360, "symmetry": "Bu (⊥ b)", "relative_intensity": 21, "raman_active": false, "kinetic_energy": "Ca 49%, O 45%"}, {"frequency_cm-1": 662, "symmetry": "Ag", "relative_intensity": null, "raman_active": true, "kinetic_energy": "O 91%", "motion": "bends CO₃ groups"}, {"frequency_cm-1": 662, "symmetry": "Au (∥ b)", "relative_intensity": 0, "raman_active": false, "kinetic_energy": "O 91%", "motion": "bends CO₃ groups"}, {"frequency_cm-1": 667, "symmetry": "Bg", "relative_intensity": null, "raman_active": true, "kinetic_energy": "O 91%", "motion": "bends CO₃ groups"}, {"frequency_cm-1": 668, "symmetry": "Bu (⊥ b)", "relative_intensity": 0, "raman_active": false, "kinetic_energy": "O 91%", "motion": "bends CO₃ groups"}, {"frequency_cm-1": 676, "symmetry": "Au (∥ b)", "relative_intensity": 0, "raman_active": false, "kinetic_energy": "O 91%", "motion": "bends CO₃ groups"}, {"frequency_cm-1": 681, "symmetry": "Ag", "relative_intensity": null, "raman_active": true, "kinetic_energy": "O 90%", "motion": "bends CO₃ groups"}, {"frequency_cm-1": 734, "symmetry": "Bg", "relative_intensity": null, "raman_active": true, "kinetic_energy": "O 94%", "motion": "bends CO₃ groups"}, {"frequency_cm-1": 735, "symmetry": "Bu (⊥ b)", "relative_intensity": 0, "raman_active": false, "kinetic_energy": "O 93%", "motion": "bends CO₃ groups"}, {"frequency_cm-1": 744, "symmetry": "Au (∥ b)", "relative_intensity": 0, "raman_active": false, "kinetic_energy": "O 93%", "motion": "bends CO₃ groups"}, {"frequency_cm-1": 746, "symmetry": "Bu (⊥ b)", "relative_intensity": 1, "raman_active": false, "kinetic_energy": "O 93%", "motion": "bends CO₃ groups"}, {"frequency_cm-1": 748, "symmetry": "Bg", "relative_intensity": null, "raman_active": true, "kinetic_energy": "O 94%", "motion": "bends CO₃ groups"}, {"frequency_cm-1": 751, "symmetry": "Ag", "relative_intensity": null, "raman_active": true, "kinetic_energy": "O 93%", "motion": "bends CO₃ groups"}, {"frequency_cm-1": 864, "symmetry": "Bu (⊥ b)", "relative_intensity": 5, "raman_active": false, "kinetic_energy": "C 78%, O 22%", "motion": "bends CO₃ groups"}, {"frequency_cm-1": 864, "symmetry": "Au (∥ b)", "relative_intensity": 5, "raman_active": false, "kinetic_energy": "C 78%, O 22%", "motion": "bends CO₃ groups"}, {"frequency_cm-1": 864, "symmetry": "Bg", "relative_intensity": null, "raman_active": true, "kinetic_energy": "C 78%, O 22%", "motion": "bends CO₃ groups"}, {"frequency_cm-1": 864, "symmetry": "Ag", "relative_intensity": null, "raman_active": true, "kinetic_energy": "C 78%, O 22%", "motion": "bends CO₃ groups"}, {"frequency_cm-1": 866, "symmetry": "Bg", "relative_intensity": null, "raman_active": true, "kinetic_energy": "C 77%, O 23%", "motion": "bends CO₃ groups"}, {"frequency_cm-1": 866, "symmetry": "Bu (⊥ b)", "relative_intensity": 0, "raman_active": false, "kinetic_energy": "C 77%, O 23%", "motion": "bends CO₃ groups"}, {"frequency_cm-1": 1085, "symmetry": "Ag", "relative_intensity": null, "raman_active": true, "kinetic_energy": "O 100%", "motion": "stretches C–O symmetrically"}, {"frequency_cm-1": 1086, "symmetry": "Au (∥ b)", "relative_intensity": 0, "raman_active": false, "kinetic_energy": "O 100%", "motion": "stretches C–O symmetrically"}, {"frequency_cm-1": 1100, "symmetry": "Bu (⊥ b)", "relative_intensity": 0, "raman_active": false, "kinetic_energy": "O 100%", "motion": "stretches C–O symmetrically"}, {"frequency_cm-1": 1101, "symmetry": "Au (∥ b)", "relative_intensity": 0, "raman_active": false, "kinetic_energy": "O 100%", "motion": "stretches C–O symmetrically"}, {"frequency_cm-1": 1102, "symmetry": "Ag", "relative_intensity": null, "raman_active": true, "kinetic_energy": "O 100%", "motion": "stretches C–O symmetrically"}, {"frequency_cm-1": 1102, "symmetry": "Bg", "relative_intensity": null, "raman_active": true, "kinetic_energy": "O 100%", "motion": "stretches C–O symmetrically"}, {"frequency_cm-1": 1413, "symmetry": "Bu (⊥ b)", "relative_intensity": 100, "raman_active": false, "kinetic_energy": "C 74%, O 26%", "motion": "stretches C–O antisymmetrically"}, {"frequency_cm-1": 1431, "symmetry": "Ag", "relative_intensity": null, "raman_active": true, "kinetic_energy": "C 73%, O 27%", "motion": "stretches C–O antisymmetrically"}, {"frequency_cm-1": 1432, "symmetry": "Bg", "relative_intensity": null, "raman_active": true, "kinetic_energy": "C 74%, O 26%", "motion": "stretches C–O antisymmetrically"}, {"frequency_cm-1": 1441, "symmetry": "Au (∥ b)", "relative_intensity": 3, "raman_active": false, "kinetic_energy": "C 73%, O 27%", "motion": "stretches C–O antisymmetrically"}, {"frequency_cm-1": 1444, "symmetry": "Bu (⊥ b)", "relative_intensity": 22, "raman_active": false, "kinetic_energy": "C 74%, O 26%", "motion": "stretches C–O antisymmetrically"}, {"frequency_cm-1": 1446, "symmetry": "Ag", "relative_intensity": null, "raman_active": true, "kinetic_energy": "C 73%, O 27%", "motion": "stretches C–O antisymmetrically"}, {"frequency_cm-1": 1456, "symmetry": "Au (∥ b)", "relative_intensity": 0, "raman_active": false, "kinetic_energy": "C 74%, O 26%", "motion": "stretches C–O antisymmetrically"}, {"frequency_cm-1": 1470, "symmetry": "Bu (⊥ b)", "relative_intensity": 50, "raman_active": false, "kinetic_energy": "C 72%, O 27%", "motion": "stretches C–O antisymmetrically"}, {"frequency_cm-1": 1471, "symmetry": "Au (∥ b)", "relative_intensity": 47, "raman_active": false, "kinetic_energy": "C 72%, O 28%", "motion": "stretches C–O antisymmetrically"}, {"frequency_cm-1": 1475, "symmetry": "Ag", "relative_intensity": null, "raman_active": true, "kinetic_energy": "C 72%, O 27%", "motion": "stretches C–O antisymmetrically"}, {"frequency_cm-1": 1486, "symmetry": "Bg", "relative_intensity": null, "raman_active": true, "kinetic_energy": "C 72%, O 28%", "motion": "stretches C–O antisymmetrically"}, {"frequency_cm-1": 1573, "symmetry": "Bg", "relative_intensity": null, "raman_active": true, "kinetic_energy": "C 71%, O 29%", "motion": "stretches C–O antisymmetrically"}]}}, "structure": {"cell": {"a": 12.323, "b": 7.181, "c": 9.389, "beta": 115.38}, "sites": [["Ca", "4c", 0.25, 0.25, 0], ["Ca", "8f", 0.0745, 0.2276, 0.4989], ["C", "4e", 0, 0.549, 0.25], ["C", "8f", 0.1907, 0.1026, 0.2658], ["O", "4e", 0, 0.37, 0.25], ["O", "8f", 0.0452, 0.3643, 0.8831], ["O", "8f", 0.1003, 0.0555, 0.1386], ["O", "8f", 0.1984, 0.0601, 0.4032], ["O", "8f", 0.2237, 0.3047, 0.7437]], "relaxed_in": "r²SCAN", "starting_structure": "a calculated one from the Materials Project"}, "ground_state": {"method": "r²SCAN", "program": "dft", "energy_above_hull_meV_per_atom": 7, "magnetic_order": "none"}, "notes_on_the_results": {"notes": ["No line or strength counts as a value, since the structure is unstable.", "The Born charges, as means over directions and each element's atoms, are 2.46 for Ca, 2.25 for C and −1.57 for O. A line's dipole needn't follow from the mean Born charges, since their principal values run from 0.40 to 3.34 for C and from −2.69 to −0.66 for O.", "An imaginary frequency means that in r²SCAN the crystal would distort along that vibration. Moving the atoms along the vibration at 62i cm⁻¹ would lower the space group to C2.", "The remaining notes are on the crystal's structure and ground state.", "The crystal lies 7 meV per atom above another structure of this formula, a measured one (COD 9000965) in space group R-3c."]}, "run_times": {"this_property": ["r²SCAN DFPT Γ-point phonons, permittivity and Born charges with their ground state (30 atoms, 24 k-points, further k-points of its own for the field's response): 94 s on 16 vCPUs (Intel Xeon)."]}}